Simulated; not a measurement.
{"material": "amorphous Al₀.₆Hf₀.₄O₁.₂₄N₀.₃₁ on SiGe₃", "family": "amorphous insulators on silicon, germanium and other cubic channels", "design": {"channel": "SiGe3", "host": "Al", "guest": "Hf", "share": 0.4, "nitrogen": 0.2}, "what": "one periodic stack of amorphous Al₀.₆Hf₀.₄O₁.₂₄N₀.₃₁ and SiGe₃(001), with two interfaces", "formula": "Al33Hf22Ge64N21O78Si24", "method": "A stack is periodic, with two abrupt interfaces on SiGe₃(001), and has no native oxide, interlayer, hydrogen or fixed charge. The insulator has just enough extra anions to take the electrons of the faces' cut bonds. The channel is an unstrained, ordered cell of eight atoms, and not a random alloy. The insulator was melted and quenched between the faces by the learned potential PET-MAD, with every mass set to 25 u, under restraints that keep the channel whole, its back bonds free of anions, the anions apart and the film unpolarised. Then r²SCAN relaxed it for up to about eight steps at one k-point, with the channel's inner planes held, and lined up the two sides by the potentials at their atoms. The insulator's edges are medians over 6 cells of the glass alone, which PET-MAD quenched and r²SCAN relaxed. They are from PBE0 with 1/ε∞ of exact exchange, in one snapshot of PET-MAD's zero-point and 300 K vibrations. The channel's edges are HSE06's at r²SCAN's lattice, with the valence edge raised as spin–orbit coupling raises r²SCAN's. The code is our DFT code, but for the channel's lattice and spin–orbit shift and the glass's ε∞, which are VASP's.", "check_against_measurements": {"summary": "This method failed its check, against internal photoemission from one group on 12 channels and photoemission from seven groups on silicon. Between channels, a change in the insulator's conduction edge over the channel's valence edge was 0.68 eV off (root mean square), where 0.5 was allowed and predicting no change gives 0.70. A change of insulator was 0.69 eV off for electrons, against 0.64, and 0.87 for holes, against 0.92. Without silica, both were about twice as far off as predicting no change. Against internal photoemission, the conduction edges of insulators other than silica lay 0.5 eV too low on silicon, on average, and 0.5 eV too high on germanium. Barriers for holes were 0.7 eV too high on average, and Al₂O₃'s and HfO₂'s on silicon 0.9 to 2.3 eV too high. Nine of the alloy channels weren't compared, SiGe among them. The channel's gap, which the barrier for electrons subtracts, is unchecked, as are the density, the permittivity and the bonds.", "properties": {}}, "caveats": ["The potential feels no long-range field, and it sets where the ions near the interface end up, and so the interface's dipole. Melting eight pairs again in r²SCAN moved their mean barriers by up to 0.7 eV, and the standard errors leave that out.", "A stack has a gap if r²SCAN gives it over 0.3 eV at its one k-point. The others are averaged in, and the mean is unsound if they are the majority.", "By our own rule, a cell is partly crystallised if its cations' strongest Bragg peak is over half a perfect crystal's. Glassy ones have 0.15 to 0.4 of it, and some lie between.", "The hybrid's gaps of these glasses can miss those of real films by about 2 eV either way. Silica's is 9.9 eV against a measured 8.9 (Afanas'ev and Stesmans, 2000)."], "this_stack": {"electron_barrier_ev": 1.14, "hole_barrier_ev": 3.543, "r2scan_gap_at_one_k_point_ev": 0.663}, "mean_of_all_stacks": {"electron_barrier_ev": 2.036, "hole_barrier_ev": 2.65, "percent_with_a_gap": 90.0}, "partly_crystallised": false, "strongest_bragg_peak_of_the_cations": 0.253, "mean_atom_of_the_channel_faces": {"bonds_to_insulator_anions": 1.938, "bonds_to_insulator_cations": 0.125, "bonds_along_the_face": 0.0, "share_with_under_four_bonds": 0.188}, "largest_force_left_ev_angstrom": 0.063, "quench_ps": 13.8, "structure_from_learned_potential": {"lattice_angstrom": [[11.229, 0.0, 0.0], [0.0, 11.229, 0.0], [0.0, 0.0, 31.11]], "sites_fractional": [["Ge", 0.983, 0.0041, 0.4436], ["Ge", 0.2576, 0.2538, 0.4556], ["Ge", 0.0123, 0.4599, 0.4563], ["Ge", 0.2429, 0.7831, 0.4512], ["Ge", 0.4769, 0.9742, 0.4666], ["Ge", 0.763, 0.2914, 0.4474], ["Ge", 0.4614, 0.467, 0.4524], ["Ge", 0.7836, 0.7773, 0.4389], ["Ge", 0.3784, 0.1113, 0.4123], ["Ge", 0.3582, 0.6251, 0.4108], ["Ge", 0.8584, 0.1368, 0.4036], ["Ge", 0.8878, 0.607, 0.4092], ["Si", 0.1313, 0.3621, 0.4036], ["Si", 0.1231, 0.8897, 0.3998], ["Si", 0.6156, 0.3862, 0.4033], ["Si", 0.6149, 0.8813, 0.4095], ["Si", 0.2544, 0.005, 0.3606], ["Si", 0.247, 0.4987, 0.3622], ["Si", 0.7417, 0.9982, 0.3623], ["Si", 0.7482, 0.5016, 0.3617], ["Ge", 0.999, 0.248, 0.3601], ["Ge", 0.002, 0.7484, 0.3618], ["Ge", 0.4988, 0.2451, 0.3633], ["Ge", 0.4964, 0.7463, 0.3647], ["Ge", 0.1264, 0.1236, 0.3158], ["Ge", 0.3736, 0.3764, 0.3158], ["Ge", 0.1264, 0.6236, 0.3158], ["Ge", 0.3736, 0.8764, 0.3158], ["Ge", 0.6264, 0.1236, 0.3158], ["Ge", 0.8736, 0.3764, 0.3158], ["Ge", 0.6264, 0.6236, 0.3158], ["Ge", 0.8736, 0.8764, 0.3158], ["Ge", 0.0014, 0.9986, 0.2697], ["Ge", 0.2486, 0.2514, 0.2697], ["Ge", 0.0014, 0.4986, 0.2697], ["Ge", 0.2486, 0.7514, 0.2697], ["Ge", 0.5014, 0.9986, 0.2697], ["Ge", 0.7486, 0.2514, 0.2697], ["Ge", 0.5014, 0.4986, 0.2697], ["Ge", 0.7486, 0.7514, 0.2697], ["Ge", 0.3736, 0.1236, 0.2246], ["Ge", 0.3736, 0.6236, 0.2246], ["Ge", 0.8736, 0.1236, 0.2246], ["Ge", 0.8736, 0.6236, 0.2246], ["Si", 0.1264, 0.3764, 0.2246], ["Si", 0.1264, 0.8764, 0.2246], ["Si", 0.6264, 0.3764, 0.2246], ["Si", 0.6264, 0.8764, 0.2246], ["Si", 0.2486, 0.9986, 0.1805], ["Si", 0.2486, 0.4986, 0.1805], ["Si", 0.7486, 0.9986, 0.1805], ["Si", 0.7486, 0.4986, 0.1805], ["Ge", 0.0014, 0.2514, 0.1805], ["Ge", 0.0014, 0.7514, 0.1805], ["Ge", 0.5014, 0.2514, 0.1805], ["Ge", 0.5014, 0.7514, 0.1805], ["Ge", 0.1264, 0.1236, 0.1354], ["Ge", 0.3736, 0.3764, 0.1354], ["Ge", 0.1264, 0.6236, 0.1354], ["Ge", 0.3736, 0.8764, 0.1354], ["Ge", 0.6264, 0.1236, 0.1354], ["Ge", 0.8736, 0.3764, 0.1354], ["Ge", 0.6264, 0.6236, 0.1354], ["Ge", 0.8736, 0.8764, 0.1354], ["Ge", 0.0067, 0.0007, 0.09], ["Ge", 0.2555, 0.2475, 0.0888], ["Ge", 0.0045, 0.5054, 0.0851], ["Ge", 0.2502, 0.7477, 0.0906], ["Ge", 0.5165, 0.9913, 0.0905], ["Ge", 0.7477, 0.2554, 0.0869], ["Ge", 0.5069, 0.4946, 0.086], ["Ge", 0.7584, 0.7433, 0.0864], ["Ge", 0.3958, 0.1199, 0.0476], ["Ge", 0.3736, 0.6253, 0.0445], ["Ge", 0.8871, 0.1311, 0.0455], ["Ge", 0.8683, 0.6175, 0.0317], ["Si", 0.1536, 0.3896, 0.0446], ["Si", 0.1407, 0.8821, 0.0472], ["Si", 0.6469, 0.3899, 0.036], ["Si", 0.6512, 0.8847, 0.0431], ["Si", 0.2931, 0.978, 0.0064], ["Si", 0.2699, 0.5085, 0.9907], ["Si", 0.7976, 0.9944, 0.9976], ["Si", 0.7825, 0.4708, 0.9641], ["Ge", 0.9991, 0.2883, 0.0058], ["Ge", 0.9957, 0.7907, 0.0001], ["Ge", 0.5182, 0.2447, 0.0007], ["Ge", 0.4995, 0.7683, 0.007], ["O", 0.0748, 0.9361, 0.7534], ["Al", 0.6577, 0.5458, 0.6323], ["O", 0.7863, 0.4596, 0.6363], ["Al", 0.1742, 0.6882, 0.927], ["Al", 0.7413, 0.8021, 0.659], ["O", 0.2725, 0.1301, 0.7358], ["O", 0.3789, 0.4855, 0.9549], ["Al", 0.1604, 0.1525, 0.9383], ["Hf", 0.4355, 0.3347, 0.6174], ["O", 0.8839, 0.373, 0.4712], ["N", 0.8963, 0.7891, 0.7991], ["O", 0.9782, 0.7912, 0.5524], ["O", 0.7238, 0.7003, 0.8529], ["O", 0.1828, 0.2257, 0.5105], ["O", 0.8965, 0.2852, 0.7714], ["Al", 0.1039, 0.1304, 0.858], ["O", 0.142, 0.1621, 0.6526], ["Al", 0.8071, 0.4625, 0.5756], ["N", 0.4142, 0.1257, 0.8135], ["O", 0.8399, 0.4661, 0.8256], ["O", 0.7665, 0.5316, 0.7463], ["O", 0.9868, 0.8522, 0.8722], ["Al", 0.0972, 0.106, 0.5396], ["Hf", 0.1618, 0.3551, 0.6442], ["Al", 0.2997, 0.2141, 0.7834], ["Al", 0.8511, 0.7342, 0.5753], ["N", 0.9023, 0.3844, 0.9742], ["Hf", 0.7847, 0.1047, 0.8375], ["O", 0.1455, 0.4857, 0.5909], ["N", 0.5373, 0.0304, 0.5165], ["Al", 0.3933, 0.1402, 0.6924], ["Hf", 0.9927, 0.3535, 0.8193], ["O", 0.1253, 0.6671, 0.6569], ["N", 0.1442, 0.7562, 0.4974], ["O", 0.3558, 0.3599, 0.7746], ["O", 0.6584, 0.5268, 0.575], ["O", 0.8972, 0.5845, 0.562], ["Hf", 0.2916, 0.8557, 0.5453], ["O", 0.0982, 0.6233, 0.8833], ["Hf", 0.1435, 0.0249, 0.7054], ["O", 0.5249, 0.1019, 0.7216], ["O", 0.9824, 0.3268, 0.6523], ["N", 0.1057, 0.4835, 0.504], ["Al", 0.8376, 0.8168, 0.8565], ["O", 0.3873, 0.8836, 0.981], ["Al", 0.6063, 0.1758, 0.5316], ["Hf", 0.5991, 0.6148, 0.7393], ["O", 0.5551, 0.5163, 0.4941], ["N", 0.4899, 0.642, 0.7989], ["Al", 0.8355, 0.1775, 0.5777], ["O", 0.5174, 0.4874, 0.6455], ["O", 0.9782, 0.1137, 0.7004], ["Al", 0.6736, 0.0289, 0.914], ["O", 0.1694, 0.0094, 0.8285], ["O", 0.9896, 0.6383, 0.7221], ["Hf", 0.0785, 0.6263, 0.542], ["O", 0.6365, 0.1512, 0.8767], ["O", 0.0943, 0.2796, 0.9574], ["Hf", 0.895, 0.6137, 0.7795], ["Hf", 0.6588, 0.1007, 0.6681], ["Al", 0.4148, 0.8886, 0.9195], ["N", 0.3537, 0.3676, 0.4813], ["O", 0.8742, 0.0449, 0.7849], ["O", 0.0619, 0.0583, 0.9093], ["N", 0.2744, 0.2681, 0.5958], ["O", 0.6654, 0.9375, 0.6403], ["N", 0.8525, 0.5455, 0.9198], ["Al", 0.5514, 0.0962, 0.7791], ["Hf", 0.0674, 0.8645, 0.8098], ["O", 0.0898, 0.8061, 0.9489], ["N", 0.1494, 0.562, 0.9642], ["Al", 0.4698, 0.6468, 0.6597], ["O", 0.3466, 0.9901, 0.8839], ["O", 0.5453, 0.301, 0.5619], ["Al", 0.9852, 0.7502, 0.6752], ["O", 0.5561, 0.4378, 0.7537], ["Hf", 0.3485, 0.4531, 0.7168], ["Hf", 0.7179, 0.5293, 0.876], ["Al", 0.2441, 0.3471, 0.8638], ["O", 0.2434, 0.5784, 0.7503], ["Al", 0.8616, 0.1539, 0.7381], ["Al", 0.9985, 0.92, 0.9236], ["Hf", 0.6045, 0.9316, 0.5691], ["O", 0.755, 0.0433, 0.718], ["N", 0.4321, 0.6245, 0.7151], ["N", 0.4793, 0.2526, 0.9458], ["Al", 0.1564, 0.5884, 0.8328], ["O", 0.4107, 0.3376, 0.8721], ["O", 0.2973, 0.4839, 0.6501], ["Hf", 0.4596, 0.4648, 0.8194], ["O", 0.3432, 0.7182, 0.6399], ["Al", 0.5402, 0.4568, 0.5444], ["Al", 0.8297, 0.3324, 0.6634], ["Hf", 0.3385, 0.7267, 0.7631], ["Hf", 0.4544, 0.1501, 0.8896], ["O", 0.9504, 0.1879, 0.8501], ["Al", 0.2348, 0.6039, 0.619], ["O", 0.2198, 0.016, 0.5683], ["O", 0.6683, 0.7647, 0.7639], ["N", 0.894, 0.8669, 0.4627], ["O", 0.5062, 0.7947, 0.8828], ["O", 0.2227, 0.6984, 0.5728], ["O", 0.3933, 0.4682, 0.5669], ["Hf", 0.2439, 0.3852, 0.5381], ["N", 0.3557, 0.8706, 0.4828], ["N", 0.6334, 0.68, 0.6655], ["O", 0.8175, 0.3206, 0.5606], ["N", 0.9026, 0.9083, 0.9729], ["O", 0.8468, 0.8223, 0.7027], ["O", 0.3629, 0.295, 0.6818], ["O", 0.5464, 0.7004, 0.9591], ["N", 0.0516, 0.0137, 0.496], ["Hf", 0.7888, 0.8996, 0.7574], ["O", 0.6739, 0.1965, 0.7903], ["O", 0.6295, 0.4124, 0.8322], ["O", 0.0874, 0.3874, 0.8761], ["N", 0.0486, 0.5164, 0.793], ["Al", 0.4607, 0.6645, 0.9143], ["O", 0.5253, 0.003, 0.9258], ["O", 0.4456, 0.8561, 0.5746], ["Hf", 0.7178, 0.3678, 0.7752], ["N", 0.9893, 0.1305, 0.5838], ["O", 0.5175, 0.1799, 0.6417], ["O", 0.7584, 0.2799, 0.7103], ["N", 0.7716, 0.9561, 0.8746], ["O", 0.7336, 0.0768, 0.962], ["O", 0.8713, 0.7441, 0.6316], ["O", 0.1574, 0.4082, 0.7084], ["O", 0.2314, 0.2009, 0.8902], ["O", 0.5156, 0.5404, 0.8858], ["Hf", 0.022, 0.4694, 0.9296], ["Al", 0.2503, 0.1093, 0.6138], ["O", 0.6579, 0.4381, 0.9344], ["Al", 0.227, 0.7892, 0.6695], ["O", 0.3208, 0.7388, 0.9185], ["O", 0.2806, 0.8395, 0.7187], ["O", 0.2394, 0.0572, 0.9686], ["O", 0.7009, 0.0965, 0.5695], ["O", 0.1688, 0.2555, 0.8163], ["Al", 0.3303, 0.9901, 0.8281], ["Al", 0.4895, 0.4071, 0.9235], ["O", 0.2804, 0.4947, 0.8416], ["O", 0.6795, 0.2322, 0.4884], ["O", 0.4007, 0.8686, 0.8023], ["O", 0.3166, 0.0349, 0.6588], ["Al", 0.1019, 0.5321, 0.7363], ["O", 0.0943, 0.8812, 0.6673], ["O", 0.1885, 0.734, 0.8088], ["Hf", 0.5657, 0.7981, 0.8226], ["Al", 0.014, 0.858, 0.504], ["Al", 0.9843, 0.1621, 0.6422], ["O", 0.8076, 0.1853, 0.6384], ["O", 0.7184, 0.8032, 0.5621], ["O", 0.6356, 0.9666, 0.7966]]}, "structure_after_r2scan": {"lattice_angstrom": [[11.229, 0.0, 0.0], [0.0, 11.229, 0.0], [0.0, 0.0, 31.11]], "sites_fractional": [["Ge", 0.9772, 0.002, 0.4427], ["Ge", 0.2511, 0.2525, 0.4541], ["Ge", 0.0023, 0.4556, 0.4551], ["Ge", 0.236, 0.7795, 0.4506], ["Ge", 0.4692, 0.9682, 0.4655], ["Ge", 0.7545, 0.2877, 0.4473], ["Ge", 0.4545, 0.4664, 0.4521], ["Ge", 0.7794, 0.7745, 0.4363], ["Ge", 0.3729, 0.1083, 0.413], ["Ge", 0.3527, 0.6239, 0.4109], ["Ge", 0.854, 0.1361, 0.4038], ["Ge", 0.8829, 0.6031, 0.4091], ["Si", 0.1251, 0.3609, 0.4034], ["Si", 0.1183, 0.8881, 0.3996], ["Si", 0.6096, 0.3847, 0.4038], ["Si", 0.6112, 0.8784, 0.4086], ["Si", 0.2511, 0.0021, 0.3601], ["Si", 0.2444, 0.4963, 0.3618], ["Si", 0.7398, 0.9969, 0.3618], ["Si", 0.745, 0.4982, 0.3613], ["Ge", 0.9959, 0.2456, 0.3596], ["Ge", 0.9988, 0.7461, 0.3615], ["Ge", 0.496, 0.2429, 0.3632], ["Ge", 0.4933, 0.7442, 0.3639], ["Ge", 0.1264, 0.1236, 0.3158], ["Ge", 0.3736, 0.3764, 0.3158], ["Ge", 0.1264, 0.6236, 0.3158], ["Ge", 0.3736, 0.8764, 0.3158], ["Ge", 0.6264, 0.1236, 0.3158], ["Ge", 0.8736, 0.3764, 0.3158], ["Ge", 0.6264, 0.6236, 0.3158], ["Ge", 0.8736, 0.8764, 0.3158], ["Ge", 0.0014, 0.9986, 0.2697], ["Ge", 0.2486, 0.2514, 0.2697], ["Ge", 0.0014, 0.4986, 0.2697], ["Ge", 0.2486, 0.7514, 0.2697], ["Ge", 0.5014, 0.9986, 0.2697], ["Ge", 0.7486, 0.2514, 0.2697], ["Ge", 0.5014, 0.4986, 0.2697], ["Ge", 0.7486, 0.7514, 0.2697], ["Ge", 0.3736, 0.1236, 0.2246], ["Ge", 0.3736, 0.6236, 0.2246], ["Ge", 0.8736, 0.1236, 0.2246], ["Ge", 0.8736, 0.6236, 0.2246], ["Si", 0.1264, 0.3764, 0.2246], ["Si", 0.1264, 0.8764, 0.2246], ["Si", 0.6264, 0.3764, 0.2246], ["Si", 0.6264, 0.8764, 0.2246], ["Si", 0.2486, 0.9986, 0.1805], ["Si", 0.2486, 0.4986, 0.1805], ["Si", 0.7486, 0.9986, 0.1805], ["Si", 0.7486, 0.4986, 0.1805], ["Ge", 0.0014, 0.2514, 0.1805], ["Ge", 0.0014, 0.7514, 0.1805], ["Ge", 0.5014, 0.2514, 0.1805], ["Ge", 0.5014, 0.7514, 0.1805], ["Ge", 0.1264, 0.1236, 0.1354], ["Ge", 0.3736, 0.3764, 0.1354], ["Ge", 0.1264, 0.6236, 0.1354], ["Ge", 0.3736, 0.8764, 0.1354], ["Ge", 0.6264, 0.1236, 0.1354], ["Ge", 0.8736, 0.3764, 0.1354], ["Ge", 0.6264, 0.6236, 0.1354], ["Ge", 0.8736, 0.8764, 0.1354], ["Ge", 0.0037, 0.0011, 0.0907], ["Ge", 0.2523, 0.2487, 0.0896], ["Ge", 0.0025, 0.5071, 0.0852], ["Ge", 0.247, 0.7488, 0.0912], ["Ge", 0.5134, 0.9924, 0.091], ["Ge", 0.7458, 0.256, 0.0866], ["Ge", 0.5031, 0.4965, 0.0856], ["Ge", 0.7563, 0.7437, 0.0863], ["Ge", 0.383, 0.1129, 0.0485], ["Ge", 0.3635, 0.623, 0.044], ["Ge", 0.8786, 0.1245, 0.0451], ["Ge", 0.862, 0.6143, 0.0312], ["Si", 0.1453, 0.3842, 0.0438], ["Si", 0.1307, 0.8776, 0.0477], ["Si", 0.6352, 0.3843, 0.0336], ["Si", 0.6426, 0.8817, 0.043], ["Si", 0.2775, 0.9745, 0.0068], ["Si", 0.2565, 0.5072, 0.9902], ["Si", 0.783, 0.9907, 0.9975], ["Si", 0.7591, 0.4537, 0.9666], ["Ge", 0.9867, 0.2823, 0.007], ["Ge", 0.9826, 0.7883, 0.0016], ["Ge", 0.4989, 0.2378, 0.0005], ["Ge", 0.4881, 0.7675, 0.0076], ["O", 0.0536, 0.9322, 0.7539], ["Al", 0.6398, 0.5401, 0.6332], ["O", 0.7694, 0.4552, 0.6378], ["Al", 0.1517, 0.6798, 0.9263], ["Al", 0.7239, 0.7973, 0.6578], ["O", 0.2529, 0.1237, 0.7356], ["O", 0.3681, 0.4955, 0.9526], ["Al", 0.1428, 0.1482, 0.9384], ["Hf", 0.4186, 0.3289, 0.6172], ["O", 0.876, 0.3681, 0.471], ["N", 0.8776, 0.7817, 0.7998], ["O", 0.963, 0.7845, 0.5496], ["O", 0.7075, 0.6898, 0.8544], ["O", 0.1739, 0.222, 0.5091], ["O", 0.8717, 0.2751, 0.7716], ["Al", 0.0832, 0.1242, 0.8582], ["O", 0.1243, 0.1572, 0.6529], ["Al", 0.7921, 0.459, 0.5767], ["N", 0.3925, 0.116, 0.814], ["O", 0.818, 0.4555, 0.8264], ["O", 0.7464, 0.5184, 0.7457], ["O", 0.9662, 0.8495, 0.873], ["Al", 0.0861, 0.1024, 0.5388], ["Hf", 0.1434, 0.3513, 0.6432], ["Al", 0.2791, 0.2057, 0.7834], ["Al", 0.8373, 0.7293, 0.5741], ["N", 0.8829, 0.3693, 0.9749], ["Hf", 0.7618, 0.0975, 0.8373], ["O", 0.1294, 0.482, 0.5908], ["N", 0.5295, 0.0248, 0.5155], ["Al", 0.3745, 0.1339, 0.6916], ["Hf", 0.9681, 0.3467, 0.8197], ["O", 0.1068, 0.6631, 0.6567], ["N", 0.1374, 0.7512, 0.4974], ["O", 0.3355, 0.351, 0.7747], ["O", 0.6421, 0.5194, 0.5762], ["O", 0.8821, 0.5793, 0.5623], ["Hf", 0.2791, 0.8506, 0.5444], ["O", 0.0744, 0.616, 0.8828], ["Hf", 0.1233, 0.0199, 0.7056], ["O", 0.5043, 0.0954, 0.7214], ["O", 0.9648, 0.3212, 0.6525], ["N", 0.0931, 0.4792, 0.5037], ["Al", 0.8185, 0.8086, 0.8571], ["O", 0.3699, 0.8791, 0.9817], ["Al", 0.5953, 0.1705, 0.531], ["Hf", 0.5788, 0.6051, 0.7394], ["O", 0.5451, 0.5129, 0.4952], ["N", 0.471, 0.6331, 0.7984], ["Al", 0.823, 0.1722, 0.5769], ["O", 0.5005, 0.481, 0.6469], ["O", 0.9583, 0.1082, 0.7005], ["Al", 0.6527, 0.02, 0.9138], ["O", 0.1485, 0.0023, 0.8292], ["O", 0.9692, 0.6323, 0.7223], ["Hf", 0.0657, 0.622, 0.5414], ["O", 0.6145, 0.1443, 0.8772], ["O", 0.0791, 0.278, 0.9567], ["Hf", 0.8711, 0.6068, 0.7788], ["Hf", 0.6423, 0.0977, 0.6682], ["Al", 0.3955, 0.8758, 0.9197], ["N", 0.3444, 0.3673, 0.4808], ["O", 0.8505, 0.0361, 0.7852], ["O", 0.0435, 0.0539, 0.91], ["N", 0.2577, 0.2629, 0.5959], ["O", 0.6512, 0.9342, 0.6399], ["N", 0.8289, 0.53, 0.9222], ["Al", 0.528, 0.0853, 0.7788], ["Hf", 0.0469, 0.8582, 0.8099], ["O", 0.0726, 0.799, 0.9491], ["N", 0.1336, 0.552, 0.9632], ["Al", 0.4514, 0.6429, 0.6599], ["O", 0.3252, 0.9797, 0.8847], ["O", 0.5295, 0.2931, 0.5616], ["Al", 0.9665, 0.7441, 0.6748], ["O", 0.5338, 0.4288, 0.7527], ["Hf", 0.329, 0.4462, 0.7165], ["Hf", 0.6974, 0.519, 0.8772], ["Al", 0.2217, 0.3395, 0.8629], ["O", 0.2243, 0.5691, 0.7517], ["Al", 0.8403, 0.1435, 0.7381], ["Al", 0.9835, 0.9144, 0.9247], ["Hf", 0.5916, 0.9269, 0.5688], ["O", 0.7342, 0.0333, 0.7179], ["N", 0.412, 0.6191, 0.715], ["N", 0.4511, 0.2463, 0.9462], ["Al", 0.1331, 0.5812, 0.8323], ["O", 0.3894, 0.3307, 0.8719], ["O", 0.2797, 0.4793, 0.6501], ["Hf", 0.4379, 0.457, 0.8193], ["O", 0.3247, 0.7142, 0.6405], ["Al", 0.5264, 0.4493, 0.5445], ["Al", 0.8118, 0.3249, 0.6631], ["Hf", 0.3179, 0.7188, 0.7631], ["Hf", 0.432, 0.1403, 0.8901], ["O", 0.9288, 0.1787, 0.8498], ["Al", 0.2174, 0.5997, 0.6192], ["O", 0.2066, 0.0114, 0.568], ["O", 0.6561, 0.7483, 0.7658], ["N", 0.891, 0.8626, 0.4597], ["O", 0.4833, 0.7805, 0.8829], ["O", 0.2097, 0.6931, 0.5727], ["O", 0.3801, 0.4618, 0.5672], ["Hf", 0.232, 0.3807, 0.5363], ["N", 0.3484, 0.8651, 0.4828], ["N", 0.6147, 0.6761, 0.6653], ["O", 0.804, 0.317, 0.5626], ["N", 0.8883, 0.9035, 0.9738], ["O", 0.8273, 0.8146, 0.7024], ["O", 0.3438, 0.289, 0.6814], ["O", 0.5279, 0.7027, 0.9585], ["N", 0.0444, 0.0083, 0.4957], ["Hf", 0.7675, 0.8895, 0.7574], ["O", 0.6504, 0.1858, 0.7899], ["O", 0.6073, 0.4023, 0.8314], ["O", 0.0642, 0.3787, 0.8758], ["N", 0.0248, 0.5094, 0.7928], ["Al", 0.4352, 0.6474, 0.9178], ["O", 0.5048, 0.9934, 0.9253], ["O", 0.4314, 0.8544, 0.5747], ["Hf", 0.6938, 0.3571, 0.7748], ["N", 0.9775, 0.1278, 0.5833], ["O", 0.4976, 0.1719, 0.6418], ["O", 0.735, 0.2677, 0.7087], ["N", 0.7454, 0.9468, 0.8728], ["O", 0.7158, 0.0682, 0.9612], ["O", 0.855, 0.7407, 0.6306], ["O", 0.1385, 0.4038, 0.7079], ["O", 0.2122, 0.1942, 0.8898], ["O", 0.4984, 0.5326, 0.8854], ["Hf", 0.0021, 0.4563, 0.9312], ["Al", 0.232, 0.1036, 0.6139], ["O", 0.6353, 0.4231, 0.9342], ["Al", 0.2077, 0.7856, 0.6693], ["O", 0.2991, 0.73, 0.9194], ["O", 0.259, 0.832, 0.7193], ["O", 0.2212, 0.055, 0.9698], ["O", 0.6881, 0.0918, 0.5695], ["O", 0.1479, 0.2477, 0.816], ["Al", 0.3089, 0.9801, 0.829], ["Al", 0.4705, 0.3984, 0.9226], ["O", 0.2574, 0.4872, 0.8415], ["O", 0.6736, 0.2293, 0.4894], ["O", 0.3797, 0.8582, 0.8034], ["O", 0.2967, 0.0278, 0.6589], ["Al", 0.082, 0.5256, 0.7366], ["O", 0.0741, 0.8763, 0.6677], ["O", 0.1658, 0.7266, 0.8085], ["Hf", 0.5451, 0.7875, 0.824], ["Al", 0.0065, 0.8522, 0.5021], ["Al", 0.9674, 0.1568, 0.6421], ["O", 0.7934, 0.1777, 0.6379], ["O", 0.7035, 0.7976, 0.5616], ["O", 0.6106, 0.9543, 0.7949]]}, "definitions": "The barrier for holes is the channel's valence edge less the insulator's, and that for electrons is the insulator's conduction edge less the channel's. By our own rule, the glass's valence edge passes over one filled level for every 20 anions, which in oxides usually puts it 0.2 to 0.7 eV under the highest, and with nitrogen can put it further. Its conduction edge passes over up to as many empty levels that are spread over fewer than ten atoms.", "run_times": ["r²SCAN and HSE06 on the channel's crystal in our DFT code (8 atoms): 227 s on 16 vCPUs (AMD EPYC).", "melt, quench and vibrations of the glass with PET-MAD, 6 runs (115 atoms): 997 to 3,422 s each on 4 vCPUs (AMD EPYC, Intel Xeon).", "r²SCAN relaxation of the glass in our DFT code, 6 runs (115 atoms): 173 to 514 s each on 16 vCPUs (AMD EPYC, Intel Xeon).", "levels of the glass in our DFT code, once with HSE06 and twice with dielectric-dependent PBE0, 6 runs (115 atoms): 279 to 672 s each on 16 vCPUs (AMD EPYC, Intel Xeon).", "melt and quench of the insulator on the channel with PET-MAD, 10 runs (242 atoms): 697 to 1,154 s each on 16 vCPUs (AMD EPYC, Intel Xeon).", "r²SCAN relaxation of the stack in our DFT code, 10 runs (242 atoms): 230 to 758 s each on 16 vCPUs (AMD EPYC, Intel Xeon)."]}